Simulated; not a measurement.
{"material": "amorphous Mg₂Y₂O₅ on monolayer WSe₂", "family": "amorphous insulators on monolayer channels", "design": {"channel": "WSe2", "host": "Mg", "guest": "Y", "share": 0.5, "nitrogen": 0}, "what": "one cell of amorphous Mg₂Y₂O₅", "formula": "Mg24Y24O60", "method": "Quenched from the melt with the learned potential PET-MAD, which also gave the vibrations, and relaxed with its cell in r²SCAN (our DFT code). The gap with vibrations is from one snapshot, so its difference from the gap at rest is noisy. A gap is at Γ. It passes over one filled level for every 20 anions, and up to as many empty ones that are spread over fewer than ten atoms. The optical permittivity is from r²SCAN in VASP.", "check_against_measurements": {"summary": "This method failed its check, against 20 barriers for holes by photoemission on MoS₂ and WS₂ of one or more layers. A change of insulator was 1.31 eV off (root mean square), where 0.5 was allowed and predicting no change gives 1.28. The values were 1.0 eV off, and the worst, one each of TiO₂ and ZnO, 2.5 eV. Three changes of channel on silica were 0.95 eV off, against 0.57. Six conduction edges by internal photoemission were from 0.4 eV too low to 1.4 eV too high. These figures are from before hydrogen was tethered to the anions in the melt. The channel's gap, which the barrier for electrons subtracts, is unchecked, as are the density, the permittivity and the bonds.", "properties": {}}, "caveats": ["By our own rule, a cell is partly crystallised if its cations' strongest Bragg peak is over half a perfect crystal's. Glassy ones have 0.15 to 0.4 of it, and some lie between.", "The hybrid's gaps of these glasses can miss those of real films by about 2 eV either way. Silica's is 9.9 eV against a measured 8.9 (Afanas'ev and Stesmans, 2000)."], "quench_ps": 14.1, "partly_crystallised": false, "density_g_cm3": 4.124, "optical_permittivity_zz": 3.437, "gap_ev": {"r2scan": 3.739, "hse06": 4.703, "dielectric_dependent_pbe0": 5.8, "dielectric_dependent_pbe0_with_vibrations": 5.365}, "cations": {"Mg": {"anions_around": 4.417, "median_bond_angstrom": 2.007}, "Y": {"anions_around": 6.25, "median_bond_angstrom": 2.29}}, "largest_force_left_ev_angstrom": 0.025, "structure_from_learned_potential": {"lattice_angstrom": [[11.431, 0.0, 0.0], [0.0, 11.431, 0.0], [0.0, 0.0, 11.431]], "sites_fractional": [["Mg", 0.7485, 0.2418, 0.1112], ["O", 0.4964, 0.0441, 0.916], ["O", 0.9338, 0.2072, 0.8508], ["Mg", 0.8601, 0.7395, 0.6052], ["Y", 0.1216, 0.9489, 0.2522], ["O", 0.3419, 0.5497, 0.799], ["O", 0.3918, 0.3654, 0.3565], ["Y", 0.2363, 0.3605, 0.9951], ["O", 0.649, 0.1796, 0.6948], ["O", 0.5725, 0.6208, 0.5215], ["O", 0.2614, 0.8046, 0.2255], ["O", 0.0456, 0.3438, 0.3665], ["O", 0.0429, 0.9081, 0.8386], ["O", 0.3322, 0.9525, 0.6517], ["Y", 0.9902, 0.5271, 0.7051], ["Mg", 0.955, 0.4586, 0.463], ["Y", 0.2498, 0.0802, 0.5156], ["O", 0.8126, 0.7504, 0.7681], ["Mg", 0.7457, 0.2439, 0.3602], ["Mg", 0.5684, 0.0039, 0.3175], ["O", 0.0356, 0.9878, 0.0868], ["Mg", 0.9639, 0.3628, 0.9197], ["Mg", 0.991, 0.1742, 0.36], ["Y", 0.5984, 0.7471, 0.2088], ["Y", 0.716, 0.5562, 0.4051], ["Y", 0.4711, 0.0648, 0.7278], ["O", 0.1601, 0.1258, 0.3326], ["Y", 0.2083, 0.3926, 0.4359], ["O", 0.0267, 0.5489, 0.1099], ["O", 0.8497, 0.5772, 0.5536], ["O", 0.3537, 0.2631, 0.1171], ["O", 0.5385, 0.7069, 0.8036], ["Mg", 0.3552, 0.9087, 0.3211], ["Mg", 0.5183, 0.3243, 0.8846], ["O", 0.1277, 0.6674, 0.748], ["Y", 0.5018, 0.5675, 0.6865], ["O", 0.8518, 0.4605, 0.8184], ["O", 0.8116, 0.8707, 0.5099], ["O", 0.0932, 0.0261, 0.6103], ["Y", 0.7288, 0.0331, 0.5668], ["Mg", 0.1997, 0.6072, 0.8912], ["O", 0.1104, 0.5318, 0.5403], ["Mg", 0.9064, 0.6503, 0.1889], ["Mg", 0.0495, 0.8432, 0.9914], ["Y", 0.1536, 0.7184, 0.4365], ["Y", 0.7123, 0.4658, 0.9508], ["O", 0.3992, 0.199, 0.6059], ["Mg", 0.5785, 0.9296, 0.0099], ["O", 0.2184, 0.9057, 0.4268], ["O", 0.3581, 0.2533, 0.8698], ["Y", 0.992, 0.182, 0.6644], ["Mg", 0.4461, 0.8399, 0.5533], ["Mg", 0.8821, 0.9025, 0.8039], ["O", 0.5463, 0.5669, 0.2728], ["Mg", 0.3139, 0.859, 0.071], ["O", 0.9452, 0.9639, 0.3263], ["O", 0.1699, 0.2585, 0.5869], ["O", 0.8963, 0.7871, 0.0596], ["O", 0.1248, 0.4228, 0.8321], ["O", 0.6453, 0.115, 0.4167], ["O", 0.5766, 0.9254, 0.6433], ["O", 0.0734, 0.2832, 0.0469], ["O", 0.8479, 0.0362, 0.7151], ["O", 0.8683, 0.218, 0.2476], ["O", 0.9284, 0.3603, 0.6123], ["O", 0.8404, 0.3797, 0.0523], ["O", 0.3103, 0.0202, 0.1282], ["O", 0.5175, 0.4514, 0.0028], ["O", 0.8727, 0.5036, 0.3119], ["Y", 0.5074, 0.2451, 0.4536], ["Y", 0.4628, 0.6298, 0.961], ["O", 0.2878, 0.5369, 0.0396], ["Y", 0.845, 0.957, 0.1527], ["Y", 0.9679, 0.3835, 0.1922], ["Y", 0.1811, 0.6393, 0.1631], ["O", 0.8243, 0.101, 0.0394], ["O", 0.7164, 0.9113, 0.9018], ["Y", 0.2883, 0.3365, 0.7074], ["Y", 0.4177, 0.5767, 0.416], ["O", 0.3288, 0.7058, 0.5489], ["O", 0.6748, 0.3637, 0.4784], ["O", 0.7698, 0.7205, 0.2859], ["O", 0.5997, 0.431, 0.7703], ["O", 0.4093, 0.0821, 0.3617], ["O", 0.8948, 0.1323, 0.5001], ["O", 0.6465, 0.9406, 0.1734], ["Mg", 0.6494, 0.8229, 0.7597], ["Mg", 0.3047, 0.1539, 0.2403], ["O", 0.6673, 0.6448, 0.0266], ["O", 0.5022, 0.8437, 0.3689], ["Y", 0.7417, 0.3572, 0.6607], ["O", 0.2407, 0.5668, 0.3357], ["Mg", 0.9679, 0.9641, 0.5103], ["O", 0.3537, 0.4635, 0.5765], ["Mg", 0.3831, 0.1281, 0.009], ["Mg", 0.7766, 0.7463, 0.9459], ["Y", 0.1522, 0.8616, 0.6981], ["Mg", 0.9931, 0.1339, 0.0036], ["O", 0.6592, 0.2654, 0.9544], ["O", 0.031, 0.738, 0.2882], ["O", 0.472, 0.7974, 0.0591], ["O", 0.6268, 0.2824, 0.2352], ["Mg", 0.8887, 0.8043, 0.372], ["Y", 0.7485, 0.1203, 0.8652], ["O", 0.0231, 0.7963, 0.5573], ["Y", 0.4898, 0.3915, 0.1843], ["Mg", 0.2464, 0.5912, 0.6491], ["O", 0.1978, 0.7552, 0.9939]]}, "structure_after_r2scan": {"lattice_angstrom": [[11.425, -0.295, 0.379], [-0.295, 11.204, -0.261], [0.379, -0.261, 11.591]], "sites_fractional": [["Mg", 0.7345, 0.2385, 0.0961], ["O", 0.4867, 0.0337, 0.9145], ["O", 0.9382, 0.2118, 0.8468], ["Mg", 0.839, 0.7427, 0.5911], ["Y", 0.1335, 0.9545, 0.2405], ["O", 0.3468, 0.5401, 0.7832], ["O", 0.3734, 0.3164, 0.3474], ["Y", 0.2376, 0.3551, 0.0003], ["O", 0.6582, 0.1783, 0.6959], ["O", 0.5626, 0.6621, 0.5247], ["O", 0.2666, 0.8026, 0.2401], ["O", 0.0433, 0.3464, 0.3588], ["O", 0.0659, 0.9174, 0.8373], ["O", 0.3482, 0.9594, 0.6362], ["Y", 0.9715, 0.5698, 0.6993], ["Mg", 0.9392, 0.4383, 0.4708], ["Y", 0.2503, 0.0924, 0.5189], ["O", 0.8215, 0.7523, 0.7598], ["Mg", 0.746, 0.248, 0.3374], ["Mg", 0.5632, 0.9966, 0.3258], ["O", 0.0414, 0.0042, 0.0856], ["Mg", 0.9738, 0.3729, 0.9205], ["Mg", 0.9945, 0.1661, 0.353], ["Y", 0.6112, 0.7346, 0.1911], ["Y", 0.7032, 0.5527, 0.4087], ["Y", 0.4758, 0.0744, 0.7291], ["O", 0.1665, 0.1291, 0.3401], ["Y", 0.2072, 0.3917, 0.433], ["O", 0.0249, 0.5405, 0.1168], ["O", 0.8404, 0.5784, 0.5433], ["O", 0.3525, 0.2613, 0.1116], ["O", 0.5394, 0.7015, 0.7861], ["Mg", 0.3407, 0.8937, 0.3621], ["Mg", 0.5173, 0.3231, 0.8977], ["O", 0.1359, 0.6676, 0.7576], ["Y", 0.5131, 0.5493, 0.6674], ["O", 0.8696, 0.4808, 0.8364], ["O", 0.818, 0.8681, 0.4941], ["O", 0.099, 0.0296, 0.6274], ["Y", 0.7426, 0.0366, 0.5584], ["Mg", 0.2014, 0.5976, 0.8904], ["O", 0.1001, 0.5371, 0.5419], ["Mg", 0.9144, 0.6645, 0.1583], ["Mg", 0.0574, 0.8554, 0.9866], ["Y", 0.1297, 0.7088, 0.4405], ["Y", 0.7187, 0.4688, 0.9586], ["O", 0.4013, 0.2073, 0.6128], ["Mg", 0.5722, 0.9328, 0.0164], ["O", 0.1772, 0.9092, 0.4357], ["O", 0.3585, 0.2487, 0.8664], ["Y", 0.9943, 0.1933, 0.6627], ["Mg", 0.4738, 0.8306, 0.5647], ["Mg", 0.9345, 0.8955, 0.7465], ["O", 0.5461, 0.5615, 0.2808], ["Mg", 0.3239, 0.8517, 0.083], ["O", 0.9536, 0.965, 0.3172], ["O", 0.1723, 0.2698, 0.5867], ["O", 0.8999, 0.7963, 0.055], ["O", 0.1422, 0.4141, 0.846], ["O", 0.6481, 0.1226, 0.4223], ["O", 0.5903, 0.9303, 0.6502], ["O", 0.0652, 0.2841, 0.0478], ["O", 0.85, 0.0265, 0.7072], ["O", 0.8706, 0.1843, 0.2385], ["O", 0.9151, 0.3668, 0.6222], ["O", 0.8305, 0.3857, 0.0666], ["O", 0.3062, 0.0189, 0.1302], ["O", 0.5186, 0.4522, 0.0188], ["O", 0.8184, 0.4124, 0.3512], ["Y", 0.5037, 0.2515, 0.4566], ["Y", 0.473, 0.6206, 0.9451], ["O", 0.29, 0.5419, 0.0286], ["Y", 0.8527, 0.9885, 0.1584], ["Y", 0.958, 0.3725, 0.1946], ["Y", 0.1838, 0.6357, 0.1666], ["O", 0.8231, 0.104, 0.0267], ["O", 0.7038, 0.9121, 0.9059], ["Y", 0.2886, 0.346, 0.715], ["Y", 0.4133, 0.6236, 0.4119], ["O", 0.302, 0.7297, 0.5456], ["O", 0.6172, 0.404, 0.5307], ["O", 0.7746, 0.6912, 0.2735], ["O", 0.6006, 0.4432, 0.7922], ["O", 0.4056, 0.0654, 0.3707], ["O", 0.9167, 0.125, 0.5013], ["O", 0.6496, 0.9351, 0.1808], ["Mg", 0.6532, 0.8294, 0.7642], ["Mg", 0.3202, 0.1598, 0.2521], ["O", 0.6751, 0.6538, 0.018], ["O", 0.4921, 0.8271, 0.3755], ["Y", 0.7294, 0.36, 0.6706], ["O", 0.2447, 0.5651, 0.3338], ["Mg", 0.9972, 0.9597, 0.5003], ["O", 0.3526, 0.4782, 0.5567], ["Mg", 0.37, 0.1201, 0.0059], ["Mg", 0.7868, 0.7669, 0.9364], ["Y", 0.1786, 0.8632, 0.6889], ["Mg", 0.9964, 0.132, 0.9844], ["O", 0.6585, 0.2617, 0.9481], ["O", 0.0245, 0.7252, 0.2897], ["O", 0.4758, 0.7849, 0.0595], ["O", 0.6186, 0.2721, 0.234], ["Mg", 0.8805, 0.8068, 0.3486], ["Y", 0.7536, 0.1074, 0.8588], ["O", 0.0126, 0.7923, 0.5933], ["Y", 0.486, 0.3856, 0.1918], ["Mg", 0.2463, 0.5938, 0.6432], ["O", 0.192, 0.7585, 0.0116]]}, "run_times": ["r²SCAN and HSE06 on the channel in our DFT code, 2 runs (3 to 12 atoms): 24 to 45 s each on 16 vCPUs (AMD EPYC, Intel Xeon).", "melt, quench and vibrations of the glass with PET-MAD, 6 runs (108 atoms): 1,428 to 1,977 s each on 4 vCPUs (AMD EPYC).", "r²SCAN relaxation of the glass in our DFT code, 6 runs (108 atoms): 84 to 479 s each on 16 vCPUs (AMD EPYC, Intel Xeon).", "levels of the glass in our DFT code, once with HSE06 and twice with dielectric-dependent PBE0, 6 runs (108 atoms): 195 to 563 s each on 16 vCPUs (AMD EPYC, Intel Xeon).", "melt and quench of the film with PET-MAD, 16 runs (147 atoms): 1,345 to 2,905 s each on 4 vCPUs (AMD EPYC, Intel Xeon).", "relaxation of the sheet on the film with PET-MAD and D3, 16 runs (183 atoms): 555 to 850 s each on 4 vCPUs (AMD EPYC).", "r²SCAN+rVV10 relaxation of the stack in our DFT code, 16 runs (183 atoms): 96 to 164 s each on 16 vCPUs (AMD EPYC, Intel Xeon)."]}